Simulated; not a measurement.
{"formula": "FeS2", "space_group": "Pa-3", "property": "the electronic and static permittivities, Born charges and optical vibrations at Γ", "method": {"name": "the dielectric response, starting from the crystal as relaxed in revPBE+D3", "program": "our DFT code", "run_in": "revPBE+D3", "as_run": ["Our DFT code calculated the response to a field and the vibrations at Γ by perturbation theory in revPBE+D3, for the relaxed crystal."], "by_quantity": ["birefringence: revPBE+D3, of the electrons alone, at long wavelengths; in size", "refractive index: revPBE+D3, of the electrons alone, at long wavelengths"], "in_general": "Perturbation theory gives the electronic permittivity and, except in most magnets, the Born charges. Where it can't take the ground state's functional, another stands in. Harmonic vibrations give the ions' part. Against measurements, r²SCAN's electronic permittivity was typically 5% off (HSE06's 2%), at worst 31% high or 66% low, and the top frequency 3%. Across 120 crystals, r²SCAN's static permittivity was typically 4% off below 20, and 21% above. Our DFT code gives the electrons' response and force constants. A repeat uses VASP. Our own scripts take slopes where runs give only forces or Berry phases, impose symmetry and sum rules, find the modes, and apply Gonze and Lee's formulas.", "caveats": ["In our tests r²SCAN's ε∞ was 7% above measurement in GaAs, but 29% in Cu₂O, whose band edge has d states."]}, "notes": ["Our DFT code calculated the response to a field and the vibrations at Γ by perturbation theory in revPBE+D3, for the relaxed crystal."], "caution": "Some of these results are doubtful; see the notes after them.", "structure": {"cell": {"a": 5.321}, "sites": [["Fe", "4a", 0, 0, 0], ["S", "8c", 0.3824, 0.3824, 0.3824]], "relaxed_in": "revPBE+D3", "starting_structure": "a measured one from the Crystallography Open Database"}, "values": {"electronic_permittivity": 19.43, "static_permittivity": 25.8, "refractive_index": 4.408, "birefringence": 0, "lowest_optical_vibration_at_Γ_in_cm⁻¹": 225, "highest_vibration_at_Γ_without_the_longitudinal_shift_in_cm⁻¹": 453, "highest_vibration_at_Γ_with_the_longitudinal_shift_in_cm⁻¹": 476}, "notes_on_the_results": {"notes": ["Electronic permittivity ε∞, with the ions held: 19.43. Well below the gap and above the vibrations, the mean gives a refractive index of 4.408. In revPBE+D3, whose gaps are usually too narrow, the least direct gap is only 0.42 eV, so the index and the figures that follow from it may be too large. In our tests r²SCAN's ε∞ was 7% above measurement in GaAs, but 29% in Cu₂O, whose band edge has d states.", "Born charges in e, as means over directions: Fe −4.88, S +2.44.", "Static permittivity, with the ions free and the cell held: 25.8. Of the 6.35 that the ions add to the mean, 4.88 comes from the vibration at 422 cm⁻¹ (kinetic energy 52% Fe and 48% S) and 1.00 from that at 369 cm⁻¹ (54% Fe and 46% S). The lowest vibration that adds 0.1 or more is at 314 cm⁻¹ (80% Fe and 20% S), and adds 0.42. The polar vibrations' mean frequency, weighted by what each adds and taken over inverse squares, is 401 cm⁻¹.", "Optical vibrations at Γ, without the longitudinal shift, in cm⁻¹: 225* (×3), 225, 252 (×2), 314* (×3), 347, 357 (×2), 366 (×3), 369* (×3), 392* (×3), 392, 401 (×2), 408 (×3), 422* (×3), 453 (×3). Those marked * are infrared-active. The lowest one's kinetic energy is 59% Fe and 41% S, and the highest one's 100% S. With the field that a long polar wave brings, the highest frequency in any direction is 476 cm⁻¹, and that vibration's kinetic energy is 53% Fe and 47% S."], "on_the_method": {"caveats": ["In revPBE+D3, whose gaps are usually too narrow, the least direct gap is only 0.42 eV, so the index and the figures that follow from it may be too large."]}}, "run_times": {"this_calculation": ["Our DFT code, revPBE+D3 DFPT Γ-point phonons, permittivity and Born charges with their ground state (12 atoms, 250 k-points, 360-point k-mesh for the field's response in a reduced basis, 896-point k-mesh for the sum of the electric susceptibility): 88 s on 16 vCPUs (Intel Xeon)."]}}